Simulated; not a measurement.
{"material": "amorphous In₂O₃", "defect": "S in place of O", "method": "These results are calculated by density functional theory, in the hybrid HSE06 unless a key names another functional. The film is modelled by 6 periodic cells, with no surface, which were chosen from 8 for a low energy and a wide gap. First the learned potential PET-MAD-S 1.6 quenched them from the melt at about 60 K/ps, with springs to keep hot anions from pairing. r²SCAN then aged each by keeping whichever of over 100 local disturbances lowered it, and r²SCAN+rVV10 relaxed it to zero stress. Plain r²SCAN then relaxed its atoms once more. Each site is a random O atom of a cell. The film only relaxes about the defect, and isn't melted or annealed with it, so an impurity that was there during growth may be bonded otherwise. Our plane-wave PAW DFT code relaxed each charge at fixed volume and spin, first in r²SCAN (500 eV) from distorted starts and from the neighbouring charges' structures, and then in HSE06 (450 eV) from the best of those, at the k-point (¼, ¼, ¼), with Γ too for the band edges. Spin–orbit coupling and zero-point motion are left out. Charged cells have Kumagai and Oba's correction, and vertical levels that of Gake et al., both in our own code, with the film's dielectric constants from perturbation theory in r²SCAN, at Γ in one to three of its cells.", "known_error": "In our tests, mostly on vacancies, H and main-group guests in oxides and nitrides, a site's thermodynamic level in HSE06 moved by 0.05 eV in VASP at the same structures (root mean square), by 0.2 in a cell four times as large, and by 0.2 with 60% more starts, which moved a mean of six sites by 0.1. Most hardly moved, and a few by 1 eV or more. Those starts moved HSE06's vertical levels by 0.4 eV, and formation energies in both HSE06 and r²SCAN by 0.2, apart from two sites in Si₃N₄. Where we compared them, HSE06's gaps of such cells lay from about 1.5 eV under measured ones (SiO₂ and AlN) to about 1 over (Nb₂O₅), so whether a level near an edge is in a real film's gap isn't settled.", "check_against_measurements": "In HSE06, eleven vertical levels in amorphous oxides were 0.9 eV from measured absorption, photoemission and detrapping energies (root mean square), which misses our bar of 0.6, though an absorption also has the attraction that these leave out. The error in a change was 1.2 eV, against 2.1 for predicting none. HSE06's thermodynamic levels in two silicate glasses failed against redox potentials in melts: under 80% of pairs were in order, and changes were worse than predicting none. A melt compensates each charge and these cells don't, and the errors follow the defect's charge, by about 1 eV for each unit.", "definitions": "A level is the Fermi level at which two relaxed charges are equal in energy, whatever barrier lies between them. A vertical level keeps the atoms of its first charge, and has no attraction between electron and hole. Each method's edges are its own highest filled and lowest empty levels of the same cell with nothing added. They can be tail states, and they and the film's own traps can lie on the miscoordinated atoms that a fast quench leaves. U is the level at which a charge gains an electron less that at which it loses one. It is given only at sites where every carrier is on or beside the defect, so its mean needn't be the difference of the mean levels. A carrier counts as spread if under about half of it lies in a sphere of 15 atoms' volume. So small a cell can't hold a shallow, hydrogen-like state. A state with no unpaired electron is spin-restricted. Each method has its own state of each charge, which is the lowest that it found, except that one with a spread carrier has to be 0.7 eV lower to count, and one with a carrier trapped elsewhere 0.5 eV. Charges that weren't tried can be lower, as the film itself can trap further carriers. A bond is any contact within 0.45 Å of the covalent radii's sum that no third atom bridges at over 80°. Formation energies have the Fermi level at the method's own valence edge, and exchange atoms with orthorhombic S₈ and O₂ molecules. They leave out what the glass itself gained, where undoing the defect shows a gain. An atom's spin or share is that in its Voronoi cell.", "charges_tried": ["+2", "+1", "0", "−1"], "site": "2 of 6", "place_angstrom": [0.82, 2.22, 1.38], "bonds_of_the_O_that_was_there_in_r2scan": "In at 2.10, In at 2.14, In at 2.16, In at 2.28 Å", "the_host_cells_atoms_by_number_of_bonds_in_r2scan": {"In": {"5": 19, "6": 22, "7": 1}, "O": {"3": 18, "4": 45}}, "structure_before_relaxing_made_from_the_r2scan_host": {"lattice_angstrom": [[11.011, 0.068, -0.165], [0.068, 11.144, -0.133], [-0.165, -0.133, 11.095]], "positions_angstrom": {"In1": [7.03, -0.02, 6.07], "In2": [4.35, 1.04, 2.38], "In3": [1.5, 3.74, 6.11], "In4": [4.07, 0.59, 5.66], "In5": [9.76, 1.9, 5.85], "In6": [2.06, 3.99, 1.46], "In7": [8.96, 6.76, 9.19], "In8": [4.43, 3.68, 4.16], "In9": [1.28, 1.37, 3.25], "In10": [10.32, 9.56, 10.02], "In11": [4.22, 0.92, 9.65], "In12": [7.34, 2.62, 3.41], "In13": [8.69, 1.76, 9.04], "In14": [-0.02, 4.13, 9.11], "In15": [7.25, 8.34, 1.1], "In16": [4.7, 8.83, 3.57], "In17": [3.18, 4.11, 9.5], "In18": [10.09, 4.4, 3.82], "In19": [7.63, 0.73, 0.72], "In20": [4.25, 5.98, 6.35], "In21": [1.49, 9.85, 4.96], "In22": [9.9, 9.94, 6.85], "In23": [6.92, 6.03, 3.45], "In24": [5.56, 6.45, 9.33], "In25": [1.92, 6.56, 4.07], "In26": [0.68, 6.75, 7.15], "In27": [6.13, 3.58, 0.26], "In28": [6.62, 7.95, 6.31], "In29": [1.81, 6.92, 10.54], "In30": [9.26, 10.92, 3.19], "In31": [5.74, 3.12, 7.5], "In32": [9.79, 3.22, 0.81], "In33": [9.64, 7.81, 4.27], "In34": [10.13, 6.5, 1.19], "In35": [7.06, 9.64, 9.37], "In36": [8.12, 4.97, 6.66], "In37": [1.24, 9.05, 1.87], "In38": [1.43, 0.95, 7.62], "In39": [1.14, 0.89, 10.77], "In40": [4.53, 5.98, 1.22], "In41": [3.15, 8.77, 7.74], "In42": [4.33, 9.76, 0.11], "O43": [5.11, 10.19, 2.05], "O44": [9.52, 5.24, 10.54], "O45": [8.65, 11.01, 9.92], "O46": [2.85, 0.16, 3.95], "O47": [2.54, 7.28, 6.13], "O48": [4.61, 4.86, 8.09], "O49": [2.59, 8.57, 3.64], "O50": [8.52, 7.2, 2.42], "O51": [8.08, 10.14, 1.71], "O52": [0.18, 7.49, 3.02], "O53": [2.35, 1.99, 9.32], "O54": [7.79, 3.33, 7.94], "O55": [5.53, 1.05, 7.16], "O56": [5.88, -0.08, 10.57], "O57": [8.72, 9.61, 4.87], "O58": [3.71, 6.19, 10.29], "O59": [3.35, 0.65, 0.51], "O60": [6.16, 1.99, 1.69], "O61": [5.39, 7.1, 4.83], "O62": [9.91, 8.45, 8.28], "O63": [7.83, 2.53, 10.87], "O64": [9.98, 5.62, 7.68], "O65": [8.27, 4.38, 2.69], "O66": [6.4, 5.63, 0.02], "O67": [8.12, 6.62, 5.2], "O68": [0.27, 2.66, 4.56], "O69": [1.69, 4.87, 7.91], "O70": [3.0, 2.7, 2.93], "O71": [0.55, 10.55, 0.57], "O72": [0.06, 2.7, 7.42], "O73": [5.48, 9.96, 5.2], "O74": [7.41, 9.51, 7.35], "O75": [1.59, 7.82, 8.71], "O76": [5.72, 7.46, 2.23], "O77": [2.99, 4.85, 5.04], "O78": [5.36, 1.8, 4.26], "O79": [8.74, 3.63, 5.21], "O80": [0.32, 10.54, 3.27], "O81": [2.81, 2.13, 6.41], "O82": [2.68, 5.85, 2.25], "O83": [4.92, 7.66, 7.63], "O84": [0.08, 0.13, 6.09], "O85": [0.31, 5.56, 5.18], "O86": [8.73, 0.65, 7.25], "O87": [5.87, 4.4, 5.75], "O88": [5.76, 8.32, 10.48], "O89": [10.94, 4.69, 1.92], "O90": [8.12, 1.07, 4.62], "O91": [10.43, 2.46, 10.0], "O92": [9.04, 1.66, 2.17], "O93": [0.21, 7.83, 0.25], "O94": [3.97, 3.93, 0.47], "O95": [3.68, 10.12, 9.2], "O96": [0.08, 8.41, 5.86], "O97": [8.41, 8.28, 10.51], "O98": [1.36, 4.76, 10.62], "O99": [7.26, 6.47, 7.96], "O100": [0.39, 10.95, 8.88], "O101": [2.91, 8.42, 0.78], "O102": [5.14, 2.74, 9.5], "O103": [5.55, 4.65, 2.72], "O104": [2.72, 10.44, 6.56], "S105": [0.82, 2.22, 1.38]}}, "gap_in_hse06_ev": 2.09, "gap_in_r2scan_ev": 1.08, "levels": [{"charges": "+2/+1", "above_valence_edge_in_hse06_ev": 3.09, "below_conduction_edge_in_hse06_ev": -1.0, "above_valence_edge_in_r2scan_ev": 2.05, "notes_on_hse06": ["Here it lies above the conduction edge, so charge +1 is at best metastable."]}, {"charges": "+1/0", "above_valence_edge_in_hse06_ev": 1.08, "below_conduction_edge_in_hse06_ev": 1.01, "above_valence_edge_in_r2scan_ev": 0.63}, {"charges": "0/−1", "above_valence_edge_in_hse06_ev": null, "below_conduction_edge_in_hse06_ev": null, "notes_on_hse06": ["Here there is no value, as a carrier is spread over the cell at charge −1."]}, {"charges": "+2/0", "above_valence_edge_in_hse06_ev": 2.09, "below_conduction_edge_in_hse06_ev": 0.01, "above_valence_edge_in_r2scan_ev": 1.34}], "vertical_levels": [{"from_charge": "+1", "to_charge": "+2", "above_valence_edge_in_hse06_ev": 0.47, "below_conduction_edge_in_hse06_ev": 1.62}, {"from_charge": "0", "to_charge": "+1", "above_valence_edge_in_hse06_ev": -0.03, "below_conduction_edge_in_hse06_ev": 2.12, "notes_on_hse06": ["Here it lies within the valence band."]}], "u_by_charge_in_hse06_ev": {"+1": -2.01}, "states_in_hse06": [{"charge": "+2", "unpaired_electrons": 0, "carriers": "on or beside the defect", "lowest_of_the_charges_tried_at_fermi_levels": "below 2.09 eV", "formation_energy_in_r2scan_ev": 0.23, "correction_included_in_hse06_ev": 0.56, "bonds_of_the_added_S": "O at 1.66, In at 2.49, In at 2.52 Å", "new_bonds_between_anions": ["O92–S105 at 1.66 Å"], "other_minima": [{"uncorrected_energy_over_this_in_hse06_ev": 0.2, "unpaired_electrons": 0}], "unpaired_electrons_tried_in_either_method": [0, 2], "starts": {"HSE06": 2, "r²SCAN": 17}, "largest_force_ev_per_angstrom": 0.021, "relaxed_positions_of_atoms_that_moved_over_0.15_angstrom": {"In1": [6.88, -0.02, 6.18], "In4": [3.92, 0.64, 5.51], "In6": [2.13, 4.21, 1.35], "In8": [4.27, 3.87, 3.68], "In9": [1.17, 1.68, 3.31], "In10": [10.37, 9.65, 10.18], "In11": [4.34, 0.85, 9.27], "In12": [7.13, 2.68, 3.63], "In13": [9.0, 1.71, 9.04], "In15": [7.08, 8.58, 1.18], "In18": [10.28, 4.55, 3.67], "In19": [7.49, 0.82, 0.6], "In20": [4.46, 5.9, 6.28], "In23": [7.1, 6.2, 3.42], "In25": [2.01, 6.44, 4.17], "In26": [0.78, 6.64, 7.14], "In28": [6.84, 7.88, 6.32], "In30": [8.99, 10.56, 3.4], "In31": [5.91, 3.16, 7.56], "In32": [9.58, 3.74, 0.68], "In33": [9.83, 7.8, 4.3], "In34": [9.79, 6.84, 1.22], "In35": [7.23, 9.58, 9.4], "In37": [1.42, 9.08, 1.88], "In38": [1.32, 0.87, 7.54], "In39": [1.3, 0.87, 10.63], "In40": [4.53, 6.24, 0.98], "In42": [4.31, 9.79, -0.04], "O43": [4.91, 10.12, 1.98], "O44": [9.66, 5.36, 10.6], "O46": [2.46, 0.14, 3.82], "O47": [2.66, 7.16, 6.13], "O50": [8.44, 7.77, 2.63], "O51": [7.74, 10.42, 1.79], "O52": [0.08, 6.59, 3.12], "O54": [8.01, 3.24, 7.85], "O55": [5.35, 1.14, 7.16], "O56": [5.87, -0.12, 10.41], "O57": [8.53, 9.46, 5.14], "O58": [3.68, 6.28, 10.1], "O61": [5.57, 7.18, 4.81], "O62": [9.5, 8.72, 8.52], "O65": [8.82, 5.14, 2.22], "O67": [8.29, 6.59, 5.2], "O68": [0.23, 2.76, 4.76], "O70": [2.88, 2.64, 2.58], "O71": [0.77, 10.66, 0.65], "O72": [-0.11, 2.59, 7.55], "O73": [5.33, 10.2, 5.0], "O74": [7.04, 9.57, 7.41], "O75": [1.47, 7.91, 8.64], "O77": [3.14, 4.71, 5.13], "O78": [5.06, 1.94, 4.14], "O79": [8.7, 3.69, 4.9], "O80": [-0.13, 9.44, 3.38], "O81": [2.6, 1.98, 6.32], "O82": [3.15, 5.62, 2.56], "O84": [-0.07, 0.1, 5.99], "O85": [0.47, 5.42, 5.38], "O87": [6.14, 4.47, 5.9], "O89": [11.32, 3.79, 1.94], "O90": [7.97, 1.02, 4.65], "O91": [10.62, 2.51, 10.25], "O92": [9.03, 2.4, 2.38], "O93": [0.28, 7.96, 0.41], "O94": [4.04, 4.12, 0.45], "O95": [3.54, 10.11, 9.11], "O96": [0.08, 8.36, 6.03], "O97": [8.47, 8.09, 10.84], "O101": [3.02, 8.29, 0.75], "O103": [6.12, 4.43, 2.94], "S105": [-0.98, 1.06, 2.22]}}, {"charge": "+1", "unpaired_electrons": 1, "carriers": "on or beside the defect", "formation_energy_in_r2scan_ev": 2.28, "correction_included_in_hse06_ev": 0.17, "bonds_of_the_added_S": "In at 2.47, In at 2.51 Å", "atoms_with_most_spin": [{"atom": "S105", "spin": 0.64}, {"atom": "O92", "spin": 0.22, "from_the_added_atom_angstrom": 2.4, "bonds": "In at 2.11, In at 2.13, In at 2.21 Å"}], "other_minima": [{"uncorrected_energy_over_this_in_hse06_ev": 0.13, "unpaired_electrons": 1}, {"uncorrected_energy_over_this_in_hse06_ev": 0.29, "unpaired_electrons": 1}], "unpaired_electrons_tried_in_either_method": [1], "starts": {"HSE06": 3, "r²SCAN": 21}, "largest_force_ev_per_angstrom": 0.048, "relaxed_positions_of_atoms_that_moved_over_0.15_angstrom": {"In3": [1.48, 3.77, 6.26], "In5": [9.56, 2.12, 5.88], "In8": [4.28, 3.84, 3.79], "In9": [1.41, 1.58, 3.88], "In11": [4.31, 0.85, 9.43], "In12": [7.16, 2.72, 3.52], "In13": [8.97, 1.68, 9.04], "In15": [7.12, 8.68, 1.22], "In18": [10.27, 4.64, 3.7], "In19": [7.59, 0.91, 0.7], "In20": [4.44, 5.93, 6.32], "In23": [7.09, 6.2, 3.42], "In25": [2.0, 6.42, 4.22], "In28": [6.76, 7.93, 6.35], "In30": [9.24, 10.86, 3.36], "In31": [5.92, 3.16, 7.54], "In32": [9.5, 3.6, 0.74], "In33": [9.77, 7.94, 4.26], "In34": [9.81, 6.66, 1.26], "In38": [1.33, 0.88, 7.46], "In39": [1.24, 0.82, 10.56], "In40": [4.52, 6.2, 1.06], "O46": [2.76, 0.0, 3.87], "O49": [2.58, 8.4, 3.63], "O50": [8.46, 7.72, 2.55], "O51": [7.93, 10.45, 1.83], "O52": [0.04, 6.63, 3.21], "O53": [2.41, 1.88, 9.09], "O54": [8.04, 3.2, 7.7], "O57": [8.66, 9.64, 5.06], "O58": [3.68, 6.25, 10.15], "O60": [6.0, 2.04, 1.6], "O62": [9.74, 8.56, 8.39], "O63": [7.8, 2.59, 10.63], "O65": [8.73, 5.1, 2.27], "O67": [8.24, 6.71, 5.22], "O68": [0.15, 2.89, 4.8], "O69": [1.72, 4.79, 8.04], "O70": [2.85, 2.63, 2.74], "O71": [0.95, 10.36, 0.35], "O72": [-0.05, 2.64, 7.55], "O73": [5.45, 10.09, 5.08], "O74": [7.22, 9.57, 7.43], "O77": [3.12, 4.72, 5.19], "O78": [5.13, 1.91, 4.16], "O79": [8.66, 3.82, 4.87], "O80": [-0.04, 9.44, 3.38], "O81": [2.47, 1.94, 5.95], "O82": [3.13, 5.57, 2.6], "O84": [0.03, 0.17, 5.83], "O85": [0.47, 5.47, 5.45], "O87": [6.09, 4.5, 5.91], "O89": [11.2, 4.08, 1.87], "O91": [10.6, 2.45, 10.24], "O92": [8.66, 2.22, 2.13], "O93": [0.23, 7.79, 0.44], "O97": [8.44, 8.24, 10.7], "O100": [0.24, 10.99, 8.76], "O101": [3.02, 8.21, 0.82], "O103": [6.05, 4.47, 2.95], "S105": [-0.28, 0.95, 2.19]}}, {"charge": "0", "unpaired_electrons": 0, "lowest_of_the_charges_tried_at_fermi_levels": "above 2.09 eV", "formation_energy_in_r2scan_ev": 2.91, "bonds_of_the_added_S": "In at 2.43, In at 2.48, In at 2.50, In at 2.52 Å", "unpaired_electrons_tried_in_either_method": [0], "starts": {"HSE06": 1, "r²SCAN": 10}, "largest_force_ev_per_angstrom": 0.027, "relaxed_positions_of_atoms_that_moved_over_0.15_angstrom": {"In6": [2.21, 4.1, 1.5], "In8": [4.46, 3.86, 3.94], "In9": [1.37, 1.34, 3.45], "In11": [4.34, 0.85, 9.42], "In18": [10.35, 4.37, 3.7], "In23": [6.9, 6.21, 3.55], "In25": [1.93, 6.42, 3.98], "In32": [9.47, 3.49, 0.52], "In34": [10.16, 6.45, 1.37], "In39": [1.38, 0.67, 10.64], "In40": [4.52, 6.28, 1.02], "O50": [8.47, 7.31, 2.54], "O52": [0.13, 7.64, 3.13], "O54": [7.81, 3.25, 7.71], "O58": [3.66, 6.25, 10.13], "O62": [9.75, 8.56, 8.37], "O63": [7.63, 2.5, 10.73], "O65": [9.06, 4.7, 2.13], "O71": [0.78, 10.38, 0.48], "O74": [7.27, 9.54, 7.4], "O79": [8.74, 3.76, 4.93], "O82": [3.43, 5.6, 2.65], "O87": [5.94, 4.53, 5.79], "O89": [11.75, 5.26, 2.35], "O91": [10.22, 2.61, 9.84], "O92": [8.79, 1.75, 2.22], "O94": [3.99, 4.08, 0.43], "O101": [2.99, 8.23, 0.81], "O103": [6.22, 4.4, 2.92], "S105": [0.58, 2.22, 1.33]}}, {"charge": "−1", "unpaired_electrons": 1, "carriers": "some spread over the cell", "bonds_of_the_added_S": "In at 2.43, In at 2.48, In at 2.50, In at 2.52 Å", "atoms_with_most_spin": [{"atom": "In30", "spin": 0.02, "from_the_added_atom_angstrom": 4.0, "bonds": "O at 2.05, O at 2.12, O at 2.14, O at 2.21, O at 2.22 Å"}], "unpaired_electrons_tried_in_either_method": [1], "starts": {"HSE06": 3, "r²SCAN": 20}, "largest_force_ev_per_angstrom": 0.022, "relaxed_positions_of_atoms_that_moved_over_0.15_angstrom": {"In6": [2.22, 4.1, 1.51], "In8": [4.47, 3.85, 3.96], "In9": [1.37, 1.34, 3.46], "In11": [4.35, 0.85, 9.41], "In18": [10.34, 4.38, 3.71], "In23": [6.9, 6.2, 3.55], "In25": [1.92, 6.43, 3.98], "In32": [9.47, 3.46, 0.54], "In34": [10.16, 6.45, 1.37], "In39": [1.39, 0.66, 10.63], "In40": [4.52, 6.28, 1.02], "O50": [8.48, 7.31, 2.54], "O52": [0.14, 7.64, 3.13], "O54": [7.81, 3.25, 7.72], "O58": [3.66, 6.25, 10.13], "O62": [9.76, 8.54, 8.36], "O63": [7.63, 2.5, 10.73], "O65": [9.05, 4.7, 2.14], "O71": [0.79, 10.37, 0.47], "O79": [8.74, 3.75, 4.94], "O82": [3.42, 5.6, 2.65], "O89": [11.74, 5.25, 2.36], "O91": [10.22, 2.6, 9.85], "O92": [8.8, 1.75, 2.21], "O94": [3.99, 4.07, 0.44], "O101": [2.99, 8.23, 0.81], "O103": [6.22, 4.39, 2.91], "S105": [0.59, 2.21, 1.33]}}]}